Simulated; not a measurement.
{"formula": "Rb6Cl5", "space_group": "C2/m", "property": "barrier to an ion's migration", "of": {"ion": "Rb", "charge": 1, "mechanism": "vacancy", "path": "the easiest"}, "method": {"name": "r²SCAN+rVV10 in a supercell, on paths from nudged elastic bands in the learned potential PET-OMat", "program": "The DFT code, with UPET 0.3.1 and ASE 3.30 for the paths", "known_error": "For vacancies of singly charged cations in eleven crystals in our tests, plain r²SCAN missed measured barriers by 0.1 eV on average, and at worst by 0.3 eV; none of those tests was on a magnet."}, "notes": ["The barrier is the least energy, above the lowest form of one isolated vacancy, at which the hops that were found join into an endless path. The energy to make the vacancy, its binding to other defects, and zero-point motion are left out.", "The potential's own figures come from structures that the learned potential PET-OMat relaxed and DFT didn't. The potential was trained on PBE, and has no notion of charge.", "The limiting hop is that of DFT's path, and needn't be the one that sets the potential's own barrier.", "An element's sites are numbered in the order in which the structure lists them.", "The search follows a limited number of forms and hops, and can miss a lower path.", "Fixed settings of the search for hops, unless a run says otherwise: BFGS relaxes the defect's forms to 0.015 eV/Å or for 150 steps, whichever comes first. Each hop is first relaxed halfway along, in up to 5 of the roomiest ways past the atoms in between. Only hops that may bear on a barrier, and a few more, get a band, by one of those ways. Another way gets one only if its middle lies below that band's top, so a lower way can be missed. A band starts with 5 to 9 images between its ends, and has springs of 1 eV/Å² and the improved tangent. FIRE moves it to 0.3 eV/Å or for 25 steps, and then, with its top image climbing and looser limits for the others, to 0.04 eV/Å or for 80 steps. A band that passes a resting place is split there. A top image that hasn't settled is then moved on its own, by BFGS. A hop is given up if its ends relax to other places, if over 0.12 eV/Å is left on its top image, or if an atom jumps over 2.2 Å between images. In a larger cell BFGS relaxes each form and saddle to 0.01 eV/Å or for 110 steps, with a saddle kept from moving along its unstable mode, or along its band if none is found. It counts as lost there if its fastest atom's distance to one of its 4 nearest neighbours changes by over 0.3 Å. Any band still running 120 minutes into the search is stopped, and so is any relaxation at 180 minutes.", "Fixed settings of the denser bands in PET-OMat: up to 12 hops that still have no saddle, and may decide the easiest path or the barrier that was asked for, get such bands from two starts, and keep the lower. Those have 7 to 35 images between their ends, whatever number the run has set, and springs of 5 eV/Å². FIRE moves them whole for up to 250 steps, and only then do their top images climb, by BFGS. They are given up 220 minutes into the search, and in this potential the search's other two limits on time are 180 minutes longer than usual.", "Fixed settings of DFT's correction of a hop: it takes up to 10 quasi-Newton steps, which start from the potential's force constants and move no atom over 0.2 Å. They end once the next is predicted to change the energy by under 0.02 eV, or 0.06 after the last that is allowed, and that change is added. A saddle whose first forces reach 0.15 eV/Å (rms) is also tested by a step off it, if any step is left.", "The remaining notes are on the crystal's structure and ground state.", "r²SCAN+rVV10 can choose the wrong magnetic order, or give one to a crystal that really has none."], "caution": "Some of these results are doubtful; see the notes after them.", "values": {"barrier_eV": 0.55, "path_crosses_the_crystal": "along a", "hops_calculated_in_DFT": [{"between": "Rb2 and Rb2", "length_Å": 4.67, "direction": "along [101]", "saddle_above_the_lowest_form_eV": 0.49}, {"between": "Rb2 and Rb1", "length_Å": 4.69, "saddle_above_the_lowest_form_eV": 0.51}, {"between": "Rb2 and Rb1", "length_Å": 4.68, "direction": "in the bc plane", "saddle_above_the_lowest_form_eV": 0.53}, {"between": "Rb2 and Rb1", "length_Å": 4.64, "saddle_above_the_lowest_form_eV": 0.55}, {"between": "Rb2 and Rb2", "length_Å": 4.64, "direction": "in the ab plane", "saddle_above_the_lowest_form_eV": 0.56}, {"between": "Rb2 and Rb2", "length_Å": 4.63, "direction": "along [101]", "saddle_above_the_lowest_form_eV": 0.57}, {"between": "Rb1 and Rb1", "length_Å": 4.65, "direction": "along [101]", "saddle_above_the_lowest_form_eV": 0.57}, {"between": "Rb2 and Rb2", "length_Å": 4.69, "direction": "along b", "saddle_above_the_lowest_form_eV": 0.57}, {"between": "Rb1 and Rb1", "length_Å": 4.66, "direction": "along [101]", "saddle_above_the_lowest_form_eV": 0.6}, {"between": "Rb2 and Rb1", "length_Å": 4.64, "direction": "along b", "saddle_above_the_lowest_form_eV": 0.61}, {"between": "Rb2 and Rb2", "length_Å": 4.63, "saddle_above_the_lowest_form_eV": 0.62}, {"between": "Rb2 and Rb2", "length_Å": 4.64, "saddle_above_the_lowest_form_eV": 0.64}], "energy_above_the_lowest_form_eV": {"Rb2": 0.0, "Rb1": 0.0}, "neighbours_of_the_moving_ion": {"at_the_limiting_saddle": "4 Cl at 3.01 to 3.51 Å and 4 Rb at 3.81 to 4.45 Å", "nearest_other_atom_there": "Cl at 4.35 Å", "nearest_Cl_there_had_they_not_moved": "2.37 to 3.74 Å", "nearest_Cl_when_it_is_on_its_lattice_site": "5 at 3.29 Å"}, "by_the_learned_potential_alone": {"barrier_without_size_correction_eV": 0.52, "energies_along_the_limiting_hop_without_size_correction_eV": [0.0, 0.07, 0.18, 0.32, 0.43, 0.5, 0.55, 0.46, 0.25, 0.11, 0.02], "limiting_hop_bows_by_Å": 0.4}}, "structure": {"cell": {"a": 8.063, "b": 13.963, "c": 8.063, "beta": 109.5}, "sites": [["Rb", "4i", 0.2481, 0, 0.7521], ["Rb", "8j", 0.2486, 0.1678, 0.2492], ["Cl", "2a", 0, 0, 0], ["Cl", "4g", 0, 0.3329, 0], ["Cl", "4h", 0, 0.1665, 0.5]], "relaxed_in": "r²SCAN+rVV10", "starting_structure": "a calculated one from the Alexandria database"}, "ground_state": {"method": "r²SCAN+rVV10", "program": "dft", "energy_above_hull_meV_per_atom": 36, "magnetic_order": "ferromagnetic", "kind_of_order_is_decided_in_this_method": false}, "notes_on_the_results": {"notes": ["The supercell has 55 atoms and repeats every 13.2 Å, with the crystal's lattice held. The vacancy is made by removing Rb⁺, against a uniform background charge, so no polaron goes with it. The crystal's gap is too narrow to tell whether the vacancy keeps that charge, or passes some of it to the bands.", "As the potential relaxes it in this supercell, without DFT, the vacancy is lowest at Rb2. It is 0.02 eV higher at Rb1.", "The barrier isn't corrected for the strain between the defect and its periodic copies, which is often worth 0.1 eV. The potential's correction, from a cell of 275 atoms (21.3 Å), wasn't applied, since not every form and saddle could be followed into that cell.", "The supercell's net moment is 4.8 μB with the vacancy at rest, and 4.9 at the saddle. Each was started from one pattern of spins, and other states of the spins or orbitals, which weren't searched, could shift the barrier.", "On the potential's vacancy and saddle, r²SCAN+rVV10 found forces of 0.04 eV/Å (rms). Relaxing them in r²SCAN+rVV10 moved atoms by up to 0.08 Å. That took 1 step for the vacancy and 1 step for the saddle.", "Of 21 candidate hops, the potential has a finished band for 13. With no correction for the cell's size, it has the limiting hop's top at 0.55 eV. The lowest hop that this calculation left to the potential is one from Rb2 to Rb1, of 4.64 Å in the bc plane, with its top at 0.58 eV. Those with no finished band include one from Rb2 to Rb2, of 6.58 Å along [1 0 −1], whose roughly relaxed middle lies at 1.25 eV.", "By the potential alone, on structures that it relaxed and with its size corrections, joining hops into one network in the ab plane takes no more than its own easiest path.", "Joining hops into one network in all three directions takes 0.57 eV, by a calculation that rests partly on structures which only the potential relaxed.", "To the potential this lattice is squeezed, with a mean pressure of 1.0 GPa, which can shift its own values. PET-OMat takes no spins as input, and learned mostly from parallel ones.", "In the supercell the potential has 0.52 eV for the saddle that limits its own easiest path, and on the same structures, with no atom moved, a second potential, MACE-MPA-0, has 0.35 eV.", "The remaining notes are on the crystal's structure and ground state.", "The magnetic order is undecided, since a rougher run with opposed spins, which are slight within the atomic spheres, ended near or below parallel spins and wasn't followed up.", "In r²SCAN+rVV10, a gap as narrow as this crystal's is often half the real one, or less."]}, "run_times": {"this_property": ["The learned potential PET-OMat, relaxations and nudged elastic bands for a vacancy's hops, then single points of the smaller cell in MACE-MPA-0 (54 atoms, at least 13 paths, minima and saddles relaxed again with 274 atoms): 2.2 min on 16 vCPUs (Intel Xeon).", "The learned potential PET-OMat, finite-difference Hessian to precondition DFT's steps, 14 runs (54 atoms): 18 to 25 s each on 4 vCPUs (Intel Xeon), summing to 4.9 min.", "r²SCAN+rVV10 single point, 28 runs (54 atoms, 4 k-points, spin-polarised, charged cell): 28 to 71 s each on 16 vCPUs (Intel Xeon), summing to 20 min.", "Together these used 6.3 vCPU-hours."]}}